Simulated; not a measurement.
{"material": "amorphous SiO₂/largely crystalline HfO₂ with an oxide layer of 75% Ca and 25% In", "family": "dipole layers between amorphous silica and largely crystalline hafnia", "design": {"dopant": "In", "codopant": "Ca", "share": 75}, "added_cations_1e14_per_cm2": {"Ca": 5.44, "In": 1.81}, "method": "Learned potentials made this structure. NEP89 quenched the two films, and PET-MAD relaxed them, and then, with every mass set to 25 u, melted the middle of the stack at 5000 K, held it at 3200 K for 4.5 ps, cooled it to 1400 K in 9 ps and then to 100 K, and relaxed it. r²SCAN at 500 eV (PAW, Γ point, dipole correction) then relaxed it for up to 12 steps, towards 0.12 eV/Å. Atoms tagged 0 stayed where the potentials put them, and those tagged 2 moved as one body. The undoped stacks' and crystalline oxides' values were calculated beforehand in the DFT code, with the same PAW files. A threshold shift is the vacuum step of a blank, which is the same stack with a layer of HfO₂, less this stack's.", "check_against_measurements": "This method missed its check: for six elements, differences between mean shifts were 0.32 V off, where 0.25 was allowed and predicting no change gives 0.44. That supports a large change's direction, and not its size. The other quantities are unchecked. No measured shift was compared for Ca. No measured shift was compared for In.", "limits": "There is no silicon channel, gate metal or fixed charge, and the layer was put at the interface by hand. The potentials have no explicit long-range electrostatics. PET-MAD's energies favour large dipoles more than r²SCAN's do, so it probably exaggerates differences between layers. The slab's free faces can set its gap. The melt's height is fixed by an assumed volume for each oxide, which the added thickness mostly repeats.", "note": "This is one small glass. Its step scatters from glass to glass by 0.6 to 1.2 V, depending on the layer, so only the mean of many is a prediction. A state's shares are as the DFT code divides it among the atoms, and another division would give other shares.", "zero_of_the_shifts": "The blank only adds HfO₂ to HfO₂, which should shift nothing, yet its vacuum step lies 0.26 ± 0.05 V from that of the stack with no layer, for an unknown cause. So the zero of these shifts is unsure by about that much, and those from the blank were mostly more negative than the measured ones.", "threshold_shift_of_all_cells_V": {"mean": -0.703, "standard_error": 0.071, "cells": 127, "mean_from_the_stack_with_no_layer": -0.442}, "r2SCAN": {"vacuum_step_hafnia_less_silica_eV": -1.487, "slab_gap_eV": 3.843, "highest_filled_state_shares": {"Si": 0.04, "O": 0.94, "Hf": 0.0, "In": 0.0, "Ca": 0.01}, "lowest_empty_state_shares": {"Si": 0.05, "O": 0.58, "Hf": 0.13, "In": 0.2, "Ca": 0.04}, "threshold_shift_V": 0.091, "largest_force_left_eV_per_angstrom": 0.109, "dopants": {"Ca": {"effective_coordination_number": 4.87, "oxygen_bond_angstrom": 2.35, "share_of_its_oxygens_on_Si": 0.44, "share_of_its_oxygens_on_Hf": 0.6}, "In": {"effective_coordination_number": 4.06, "oxygen_bond_angstrom": 2.058, "share_of_its_oxygens_on_Si": 0.62, "share_of_its_oxygens_on_Hf": 0.5}}, "Si_O_Si_bridges": 39, "oxygens_on_one_Si": 18, "O_O_bonds": 0}, "structure_from_the_learned_potentials": {"cell_angstrom": [10.5, 10.5, 29.0], "elements": "Si O O Si O O O O O O O O O O Si O O O O Si O Si O Si O O O Si O O Si O Si Si O O O O O Si O O Si Si Si Si Si O O O O O O Si Si O O O Si Si Si Si O O O O O O Si Si O O O O Hf O O Hf Hf O O Hf O O O O O Hf Hf O O Hf Hf O O Hf O O O O O Hf O O O Hf Hf Hf O O Hf O O O Hf O O O O O O O O Hf O Hf Hf Hf Hf O O O O O O O O Hf Hf Hf Hf O O O O In Ca O Ca O Ca O O Ca In Ca Ca O O O O", "tags": "10011111001101001000000010101101100110010001010000011001001111001111100122122122222111111222112121112121222112121222112211221121211122121222111111111111111111111", "positions_angstrom": [[5.629, 5.291, 10.094], [6.033, 1.217, 6.505], [3.886, 8.082, 8.821], [6.767, 6.743, 12.321], [1.552, 1.366, 12.6], [0.52, 6.211, 12.065], [10.22, 0.528, 9.826], [6.738, 4.114, 10.521], [4.447, 2.524, 8.232], [1.002, 2.716, 5.469], [3.693, 2.895, 12.756], [8.004, 9.784, 10.471], [8.086, 0.843, 8.191], [1.562, 7.848, 10.055], [3.244, 1.565, 8.762], [6.092, 9.52, 8.038], [1.499, 3.837, 11.705], [9.304, 9.105, 8.24], [6.905, 5.936, 6.234], [1.547, 9.244, 6.072], [5.449, 5.414, 8.484], [9.769, 4.477, 8.701], [0.288, 3.91, 7.601], [2.596, 6.413, 6.195], [6.66, 0.3, 12.593], [10.462, 9.365, 5.793], [0.675, 6.649, 14.995], [6.982, 0.121, 7.208], [2.378, 4.474, 16.072], [4.238, 5.097, 10.784], [2.14, 1.703, 6.083], [9.292, 4.109, 11.754], [2.88, 3.03, 16.602], [4.805, 9.402, 9.008], [7.857, 9.764, 6.139], [8.927, 3.269, 9.317], [5.579, 6.334, 13.317], [8.753, 5.523, 8.011], [1.642, 5.239, 5.597], [2.462, 2.481, 11.819], [5.622, 3.816, 6.333], [9.032, 7.354, 6.176], [8.516, 5.862, 6.447], [7.817, 1.442, 12.831], [4.952, 2.414, 6.681], [4.635, 9.675, 18.831], [9.152, 8.893, 6.605], [4.192, 6.049, 6.176], [2.104, 0.169, 5.531], [2.278, 7.878, 5.49], [9.487, 4.816, 5.586], [2.812, 1.928, 10.297], [2.608, 7.586, 12.576], [5.515, 5.344, 6.848], [2.284, 7.912, 8.573], [5.355, 9.562, 10.548], [2.138, 6.531, 7.75], [2.01, 1.713, 7.719], [8.918, 10.354, 9.204], [1.274, 7.624, 11.65], [0.255, 4.794, 11.359], [8.154, 3.419, 10.702], [3.814, 0.082, 8.599], [1.738, 9.137, 7.676], [0.164, 5.187, 9.814], [0.016, 0.888, 17.094], [8.156, 6.268, 12.964], [7.162, 2.476, 13.851], [6.71, 9.631, 11.426], [0.465, 4.179, 6.011], [3.65, 2.209, 5.734], [6.47, 6.579, 10.727], [7.257, 10.131, 23.465], [2.009, 3.12, 23.482], [9.104, 8.129, 19.733], [2.01, 10.124, 23.47], [4.453, 6.617, 23.531], [1.595, 8.464, 18.998], [5.882, 3.12, 21.991], [9.697, 3.124, 23.528], [7.257, 3.127, 23.458], [0.637, 10.125, 21.999], [9.698, 6.627, 23.522], [3.26, 9.372, 19.579], [2.234, 2.803, 18.107], [0.601, 10.181, 19.828], [6.042, 2.814, 19.574], [3.18, 10.397, 16.187], [5.584, 3.873, 17.934], [2.009, 6.627, 23.481], [4.453, 3.115, 23.526], [0.639, 3.126, 22.008], [1.962, 4.689, 19.14], [10.349, 3.191, 15.072], [10.022, 4.874, 21.713], [0.254, 1.075, 15.028], [2.045, 8.372, 21.519], [5.112, 8.271, 18.081], [8.38, 9.879, 19.207], [7.659, 8.19, 16.202], [7.294, 8.374, 21.514], [7.591, 6.306, 17.107], [10.02, 8.376, 21.707], [4.003, 4.886, 18.594], [2.048, 4.877, 21.526], [8.552, 8.375, 23.096], [3.301, 1.367, 23.104], [7.266, 1.135, 19.218], [7.499, 4.343, 17.77], [7.295, 4.882, 21.51], [0.387, 1.52, 18.986], [4.452, 10.117, 23.529], [0.327, 6.915, 19.967], [9.698, 10.125, 23.522], [8.548, 1.375, 23.093], [7.292, 1.375, 21.507], [8.884, 5.641, 15.752], [8.018, 6.662, 19.035], [10.021, 1.378, 21.709], [4.766, 1.368, 21.707], [2.45, 8.733, 17.115], [10.1, 8.468, 17.981], [4.771, 4.871, 21.716], [3.301, 8.367, 23.104], [0.677, 3.301, 19.973], [3.96, 6.851, 17.332], [8.549, 4.874, 23.096], [8.739, 9.804, 17.012], [5.883, 10.121, 21.996], [9.035, 2.113, 19.201], [4.344, 0.339, 17.741], [9.48, 9.99, 15.195], [2.045, 1.38, 21.519], [4.769, 8.368, 21.713], [3.802, 7.24, 15.396], [7.259, 6.626, 23.475], [5.808, 10.214, 19.833], [0.64, 6.625, 22.004], [5.888, 6.621, 22.001], [3.304, 4.868, 23.109], [0.349, 4.934, 15.989], [4.55, 10.172, 14.875], [0.304, 4.873, 17.956], [2.344, 1.758, 15.716], [2.361, 6.63, 18.565], [2.095, 8.026, 14.576], [8.408, 4.294, 14.009], [0.238, 8.729, 12.272], [5.008, 1.79, 14.159], [1.606, 10.027, 14.805], [3.636, 5.35, 12.792], [7.947, 1.96, 11.301], [6.87, 8.408, 12.492], [8.97, 4.439, 19.519], [0.142, 0.208, 11.734], [5.699, 8.251, 14.687], [9.314, 7.747, 14.229], [4.521, 2.933, 16.467], [9.352, 1.035, 13.223], [5.675, 5.83, 16.82], [7.371, 0.743, 17.28]]}, "structure_after_r2SCAN": {"cell_angstrom": [10.5, 10.5, 29.0], "elements": "Si O O Si O O O O O O O O O O Si O O O O Si O Si O Si O O O Si O O Si O Si Si O O O O O Si O O Si Si Si Si Si O O O O O O Si Si O O O Si Si Si Si O O O O O O Si Si O O O O Hf O O Hf Hf O O Hf O O O O O Hf Hf O O Hf Hf O O Hf O O O O O Hf O O O Hf Hf Hf O O Hf O O O Hf O O O O O O O O Hf O Hf Hf Hf Hf O O O O O O O O Hf Hf Hf Hf O O O O In Ca O Ca O Ca O O Ca In Ca Ca O O O O", "tags": "10011111001101001000000010101101100110010001010000011001001111001111100122122122222111111222112121112121222112121222112211221121211122121222111111111111111111111", "positions_angstrom": [[5.579, 5.344, 10.091], [6.033, 1.217, 6.505], [3.886, 8.082, 8.821], [6.781, 6.766, 12.216], [1.61, 1.303, 12.57], [0.58, 6.147, 12.052], [10.196, 0.542, 9.831], [6.758, 4.257, 10.564], [4.447, 2.524, 8.232], [1.002, 2.716, 5.469], [3.7, 2.9, 12.751], [7.985, 9.768, 10.47], [8.086, 0.843, 8.191], [1.525, 7.841, 10.021], [3.244, 1.565, 8.762], [6.092, 9.52, 8.038], [1.474, 3.768, 11.712], [9.304, 9.105, 8.24], [6.905, 5.936, 6.234], [1.547, 9.244, 6.072], [5.449, 5.414, 8.484], [9.769, 4.477, 8.701], [0.288, 3.91, 7.601], [2.596, 6.413, 6.195], [6.626, 0.299, 12.576], [10.462, 9.365, 5.793], [0.462, 6.713, 14.865], [6.982, 0.121, 7.208], [2.114, 4.504, 15.876], [4.206, 5.104, 10.8], [2.14, 1.703, 6.083], [9.279, 4.048, 11.734], [2.608, 3.063, 16.429], [4.805, 9.402, 9.008], [7.857, 9.764, 6.139], [8.885, 3.279, 9.28], [5.72, 6.195, 13.297], [8.753, 5.523, 8.011], [1.642, 5.239, 5.597], [2.477, 2.454, 11.813], [5.622, 3.816, 6.333], [9.032, 7.354, 6.176], [8.516, 5.862, 6.447], [7.764, 1.471, 12.737], [4.952, 2.414, 6.681], [4.273, 9.73, 18.64], [9.152, 8.893, 6.605], [4.192, 6.049, 6.176], [2.104, 0.169, 5.531], [2.278, 7.878, 5.49], [9.487, 4.816, 5.586], [2.832, 1.921, 10.292], [2.611, 7.604, 12.505], [5.515, 5.344, 6.848], [2.284, 7.912, 8.573], [5.321, 9.59, 10.549], [2.138, 6.531, 7.75], [2.01, 1.713, 7.719], [8.908, 10.35, 9.206], [1.261, 7.576, 11.605], [0.248, 4.738, 11.364], [8.116, 3.445, 10.664], [3.814, 0.082, 8.599], [1.738, 9.137, 7.676], [0.165, 5.151, 9.824], [-0.292, 0.936, 16.968], [8.247, 6.348, 12.675], [7.115, 2.467, 13.797], [6.679, 9.639, 11.41], [0.465, 4.179, 6.011], [3.65, 2.209, 5.734], [6.342, 6.703, 10.654], [6.898, 10.197, 23.249], [1.65, 3.186, 23.266], [8.761, 8.222, 19.531], [1.65, 10.19, 23.254], [4.093, 6.683, 23.315], [1.239, 8.498, 18.755], [5.522, 3.186, 21.775], [9.337, 3.19, 23.312], [6.897, 3.193, 23.242], [0.277, 10.191, 21.782], [9.339, 6.693, 23.306], [2.837, 9.548, 19.318], [1.963, 2.855, 17.934], [0.191, 10.18, 19.637], [5.718, 2.915, 19.357], [2.861, 10.423, 15.978], [5.33, 3.942, 17.689], [1.65, 6.693, 23.265], [4.093, 3.181, 23.31], [0.279, 3.192, 21.791], [1.682, 4.732, 18.967], [10.067, 3.26, 14.928], [9.662, 4.941, 21.497], [-0.031, 1.155, 14.915], [1.686, 8.438, 21.302], [4.752, 8.279, 17.997], [7.998, 9.955, 18.99], [7.312, 8.272, 16.053], [6.934, 8.44, 21.297], [7.33, 6.374, 16.929], [9.66, 8.442, 21.491], [3.707, 4.91, 18.338], [1.689, 4.943, 21.309], [8.192, 8.441, 22.879], [2.942, 1.433, 22.888], [6.911, 1.212, 19.009], [7.264, 4.381, 17.514], [6.936, 4.948, 21.293], [0.049, 1.553, 18.843], [4.093, 10.183, 23.313], [-0.034, 7.003, 19.747], [9.339, 10.191, 23.305], [8.189, 1.441, 22.876], [6.933, 1.442, 21.291], [8.645, 5.773, 15.571], [7.712, 6.718, 18.854], [9.661, 1.444, 21.492], [4.406, 1.434, 21.491], [2.179, 8.68, 16.865], [9.744, 8.537, 17.752], [4.411, 4.937, 21.5], [2.942, 8.433, 22.888], [0.337, 3.367, 19.757], [3.659, 6.851, 17.179], [8.189, 4.941, 22.88], [8.36, 9.896, 16.822], [5.523, 10.187, 21.78], [8.699, 2.156, 19.006], [4.082, 0.346, 17.477], [9.092, 10.133, 15.024], [1.686, 1.446, 21.303], [4.409, 8.435, 21.497], [3.598, 7.138, 15.202], [6.899, 6.692, 23.259], [5.433, 10.298, 19.636], [0.28, 6.692, 21.788], [5.528, 6.687, 21.785], [2.945, 4.934, 22.893], [0.092, 5.001, 15.808], [4.212, 10.13, 14.671], [0.065, 4.987, 17.772], [2.043, 1.787, 15.569], [2.142, 6.702, 18.544], [1.914, 8.049, 14.448], [8.128, 4.426, 13.859], [0.2, 8.664, 12.226], [4.985, 1.734, 14.131], [1.236, 10.021, 14.684], [3.645, 5.339, 12.836], [7.768, 1.994, 11.206], [6.779, 8.417, 12.489], [8.676, 4.495, 19.298], [0.21, 0.153, 11.705], [5.447, 8.238, 14.523], [9.145, 7.866, 14.104], [4.254, 2.958, 16.266], [9.326, 1.102, 13.034], [5.42, 5.889, 16.687], [7.006, 0.872, 17.067]]}, "run_times": ["melt and quench of 2 cells with the learned potential PET-MAD, 64 runs (161 atoms): 2,178 to 7,550 s each on 4 vCPUs (AMD EPYC, Intel Xeon).", "r²SCAN relaxation, 127 runs (161 atoms): 115 to 838 s each on 16 vCPUs (AMD EPYC, Intel Xeon).", "HSE06 single point, 4 runs (161 atoms): 594 to 730 s each on 16 vCPUs (AMD EPYC)."]}